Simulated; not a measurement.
{"formula": "Pt3In2Ga2", "space_group": "C2/m", "property": "plasma frequency and Fermi velocity", "method": {"name": "r²SCAN", "program": "The DFT code and BoltzTraP2 26.3.1", "known_error": "In our tests on 28 metals, its plasma frequencies missed the measured ones by 13% in the median and were mostly too high, most of all in the magnets Fe and FeSn, at 1.7 and 2.6 times the measured."}, "notes": ["BoltzTraP2 interpolated the bands from 1214 irreducible k-points. The sums over the Fermi surface are at 300 K, without spin–orbit coupling. The plasma frequency is Drude's, unscreened. All electrons are taken to have one mean free path λ, which isn't calculated. Correlations that make electrons heavier are left out."], "structure": {"cell": {"a": 9.956, "b": 3.988, "c": 7.889, "beta": 126.63}, "sites": [["Pt", "2a", 0, 0, 0], ["Pt", "4i", 0.3413, 0, 0.3042], ["In", "4i", 0.0935, 0, 0.3989], ["Ga", "4i", 0.3262, 0, 0.957]], "relaxed_in": "r²SCAN", "starting_structure": "a calculated one from the Alexandria database"}, "values": {"plasma_frequency_eV": 6.18, "rms_fermi_velocity_1e5_m_per_s": 9.36, "resistivity_times_mean_free_path_1e-16_ohm_m2": 12.7, "lowest_plasma_frequency_eV": 4.29, "highest_plasma_frequency_eV": 7.56, "resistivity_times_mean_free_path_along_best_axis_1e-16_ohm_m2": 8.49, "resistivity_times_mean_free_path_along_worst_axis_1e-16_ohm_m2": 23.4}, "ground_state": {"method": "r²SCAN", "program": "dft", "energy_above_hull_meV_per_atom": 67, "magnetic_order": "none"}, "notes_on_the_results": {"notes": ["The plasma frequency is 7.56 eV along b, 6.23 along c and 4.29 normal to the bc plane, with a root mean square of 6.18. On their own k-mesh, these sums have 0.30 states per eV and atom at the Fermi level.", "The resistivity times λ is 8.49 × 10⁻¹⁶ Ω m² along b, 13.1 at 4° from c and 23.4 at 4° from the normal to the bc plane, with a harmonic mean of 12.7."]}, "run_times": {"this_property": ["r²SCAN single point with band energies, 5 runs (7 atoms, 375 k-points): from 9 s (bands at 164 k-points) to 20 s (bands at 1,214 k-points) on 16 vCPUs (AMD EPYC), summing to 67 s.", "BoltzTraP2, band interpolation and Boltzmann transport, 3 runs (7 atoms, 5 bands): from 11 s (164 irreducible k-points) to 18 s (1,214 irreducible k-points) on 4 vCPUs (AMD EPYC), summing to 41 s.", "Together these used 21 vCPU-minutes."]}}